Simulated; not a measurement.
{"material": "AgMg(110) on TiAl-ended Ti₃AlN(001) (antiperovskite structure)", "family": "metal films on conducting carbides and nitrides", "design": {"metal": "AgMg(110)", "substrate": "Ti3AlN(001):TiAl"}, "interface": "AgMg(110) on TiAl-ended Ti₃AlN(001) (antiperovskite structure)", "metal_structure": "caesium chloride", "model": "A clean film on a clean face, at 0 K. It is strained to a common cell with at least six of its atoms to a layer, and never to a smaller one or a multiple of that, even where the two lattices match, so it usually meets the face at many different sites. The work of adhesion is the work to part them, or twice the metal's surface energy if that is less. The contact angle follows from it by the Young–Dupré equation.", "method": "r²SCAN+rVV10 with PAW at 450 eV, in the DFT code. The learned potential PET-MAD searched for the face's reconstruction and the film's placing, and DFT relaxed the lowest that it found, with the ceramic's lower half held and the film's outer layers rigid. There is no dipole correction. Each material's crystal and surface energy, and an insulator's band edges, were calculated once beforehand, and aren't among this design's timed runs.", "check_against_measurements": {"summary": "The work of adhesion was compared with published wetting, mostly read at second hand (Samsonov 1980, Xiao 1996, Nicholas 1998, Frage 2002, and others). Nearly all is of liquid drops, whose works were divided by 0.78, the median ratio of the liquids' measured tensions to the calculated surface energies. Only six pairs on these crystals were scored, too few for a verdict. Changes between Ag, Cu, Co and Ni on TiN were 0.89 J/m² off, against 1.68 for predicting none. The one change of substrate was 2.7 J/m² off, against a single doubtful angle for Co on ZrN, so the least change is supported only for a change of metal. On TiN and TiC, Ag, Cu, Co and Sn came out 0.5 to 1.2 J/m² too high. Pairs that reacted in the laboratory or were disputed were left out, though some are allowed here, such as Co on TiC. The angle was not scored, and the height is unchecked. Those six are all on the rock salt structure. Two that were found later, Cu on Mo₂C and Ag on Ti₂SnC, were missed by 0.1 and 0.2 J/m². The second was calculated to wet fully, so its value is just twice silver's surface energy. The other structures are unchecked, as are films of Sb, Bi and compounds.", "properties": {"work of adhesion": {"bar": "missed, with an error in a change of 1.30 J/m² where at most 0.45 was allowed, on 4 independent changes where 8 were needed", "least_change_taken_as_resolved": "1.5 J/m²"}}}, "warnings": ["This face's ending names its highest atoms, or an ionic crystal's highest cation, which needn't make up its whole outer plane.", "The film is perfectly ordered, and none of its elements is let gather at a face. Its contact angle is only formal."], "work_of_adhesion_J_per_m2": 2.18, "work_to_part_J_per_m2": 2.19, "work_to_part_before_sides_relax_J_per_m2": 2.4, "work_to_part_by_PET_MAD_J_per_m2": 1.88, "given_back_as_sides_relax_J_per_m2": {"film": 0.18, "ceramic": 0.03}, "contact_angle_degrees": 0, "metal_surface_energy_J_per_m2": 1.09, "ceramic_surface_energy_mean_of_both_faces_J_per_m2": 2.02, "first_layer_above_highest_ceramic_atom_angstrom": 2.39, "first_layer_to_nearest_ceramic_atom": {"Ag–Ti": {"least_angstrom": 2.73, "mean_angstrom": 2.91, "film_atoms": 8, "film_atoms_near_the_least": 7, "near_means_within_angstrom": 0.35}, "Ag–Al": {"least_angstrom": 2.6, "mean_angstrom": 2.89, "film_atoms": 8, "film_atoms_near_the_least": 7, "near_means_within_angstrom": 0.35}, "Ag–N": {"least_angstrom": 4.4, "mean_angstrom": 4.71, "film_atoms": 8, "film_atoms_near_the_least": 5, "near_means_within_angstrom": 0.35}, "Mg–Ti": {"least_angstrom": 2.92, "mean_angstrom": 3.11, "film_atoms": 8, "film_atoms_near_the_least": 7, "near_means_within_angstrom": 0.35}, "Mg–Al": {"least_angstrom": 2.82, "mean_angstrom": 3.13, "film_atoms": 8, "film_atoms_near_the_least": 6, "near_means_within_angstrom": 0.35}, "Mg–N": {"least_angstrom": 4.82, "mean_angstrom": 4.94, "film_atoms": 8, "film_atoms_near_the_least": 7, "near_means_within_angstrom": 0.35}}, "in_the_top_angstrom_of_a_cell_of_the_bare_face": "1 Ti and 1 Al", "area_angstrom2": 117.9, "film_principal_strains": [0.0261, -0.06], "angle_as_laid_between_film_shortest_in_plane_bond_and_face_shortest_repeat_degrees": 21.8, "k_mesh": [5, 2, 1], "crystals": ["Ti₃AlN is indexed in Pm-3m, with a = 4.105 Å, as DFT relaxed it. It started from the Materials Project's entry mp-10675, which PET-MAD relaxed first.", "AgMg is indexed in Pm-3m, with a = 3.288 Å, as DFT relaxed it. It started from the Crystallography Open Database's entry 1509456, which PET-MAD relaxed first."], "structure_relaxed_by_PET_MAD": {"cell_angstrom": [[4.105, 4.105, 0.0], [-16.419, 12.314, 0.0], [0.0, 0.0, 26.963]], "elements": ["Ti", "Ti", "Ti", "Ti", "Ti", "Ti", "Ti", "Al", "Al", "Al", "Al", "Al", "Al", "Al", "Ti", "Ti", "Ti", "Ti", "Ti", "Ti", "Ti", "Ti", "Ti", "Ti", "Ti", "Ti", "Ti", "Ti", "N", "N", "N", "N", "N", "N", "N", "Ti", "Ti", "Ti", "Ti", "Ti", "Ti", "Ti", "Al", "Al", "Al", "Al", "Al", "Al", "Al", "Ti", "Ti", "Ti", "Ti", "Ti", "Ti", "Ti", "Ti", "Ti", "Ti", "Ti", "Ti", "Ti", "Ti", "N", "N", "N", "N", "N", "N", "N", "Mg", "Mg", "Mg", "Mg", "Mg", "Mg", "Mg", "Mg", "Ag", "Ag", "Ag", "Ag", "Ag", "Ag", "Ag", "Ag", "Mg", "Mg", "Mg", "Mg", "Mg", "Mg", "Mg", "Mg", "Ag", "Ag", "Ag", "Ag", "Ag", "Ag", "Ag", "Ag", "Mg", "Mg", "Mg", "Mg", "Mg", "Mg", "Mg", "Mg", "Ag", "Ag", "Ag", "Ag", "Ag", "Ag", "Ag", "Ag", "Mg", "Mg", "Mg", "Mg", "Mg", "Mg", "Mg", "Mg", "Ag", "Ag", "Ag", "Ag", "Ag", "Ag", "Ag", "Ag"], "positions_angstrom": [[-10.331, 10.276, 11.847], [-6.01, 6.084, 11.815], [-6.221, 10.226, 11.893], [-2.018, 2.143, 11.796], [-2.039, 6.069, 11.816], [-10.218, 14.574, 11.806], [1.926, 1.99, 11.806], [-12.263, 12.438, 11.748], [-8.188, 8.126, 11.701], [-8.287, 12.314, 11.81], [-4.105, 4.058, 11.771], [-4.047, 8.184, 11.766], [-12.419, 16.406, 11.812], [0.036, 4.132, 11.817], [-10.253, 12.328, 9.785], [-6.13, 8.196, 9.786], [-10.298, 8.189, 9.81], [-2.041, 4.103, 9.761], [-2.045, 8.198, 9.762], [-14.362, 12.334, 9.756], [2.03, 4.108, 9.766], [-12.316, 10.286, 9.78], [-8.21, 6.139, 9.762], [-8.221, 10.24, 9.815], [-0.002, 6.143, 9.771], [-4.102, 6.132, 9.748], [-12.322, 14.409, 9.771], [-0.012, 2.045, 9.773], [-10.267, 10.255, 9.782], [-6.152, 6.145, 9.762], [-6.165, 10.244, 9.804], [-2.058, 2.055, 9.757], [-2.051, 6.149, 9.769], [-10.264, 14.388, 9.766], [2.041, 2.062, 9.765], [-10.262, 10.262, 7.698], [-6.157, 6.157, 7.698], [-6.157, 10.262, 7.698], [-2.052, 2.052, 7.698], [-2.052, 6.157, 7.698], [-10.262, 14.366, 7.698], [2.052, 2.052, 7.698], [-12.314, 12.314, 7.698], [-8.209, 8.209, 7.698], [-8.209, 12.314, 7.698], [-4.105, 4.105, 7.698], [-4.105, 8.209, 7.698], [0.0, 0.0, 7.698], [0.0, 4.105, 7.698], [-10.262, 12.314, 5.819], [-6.157, 8.21, 5.819], [-10.262, 8.21, 5.819], [-2.052, 4.105, 5.819], [-2.052, 8.21, 5.819], [-14.366, 12.314, 5.819], [2.052, 4.105, 5.819], [-12.314, 10.262, 5.82], [-8.209, 6.157, 5.82], [-8.209, 10.262, 5.82], [0.0, 6.157, 5.82], [-4.104, 6.157, 5.82], [-12.314, 14.366, 5.82], [0.0, 2.052, 5.82], [-10.261, 10.262, 5.5], [-6.156, 6.158, 5.5], [-6.156, 10.262, 5.5], [-2.052, 2.053, 5.5], [-2.052, 6.158, 5.5], [-10.261, 14.367, 5.5], [2.053, 2.053, 5.5], [-7.292, 13.084, 14.445], [-20.769, 24.954, 14.497], [-10.385, 13.494, 14.523], [-9.176, 18.243, 14.47], [-15.65, 19.21, 14.404], [-12.425, 18.636, 14.268], [-18.598, 20.202, 14.262], [-17.838, 24.294, 14.309], [-8.31, 15.559, 14.169], [-5.164, 15.185, 14.312], [-11.172, 16.171, 14.162], [-14.501, 16.588, 13.966], [-16.29, 22.032, 14.049], [-13.52, 21.204, 14.24], [-20.266, 22.439, 13.73], [-22.85, 22.826, 14.683], [-6.827, 15.35, 16.709], [-7.923, 10.744, 16.87], [-9.87, 15.892, 16.706], [-12.95, 16.424, 16.653], [-15.02, 21.541, 16.669], [-16.01, 16.938, 16.672], [-18.073, 22.086, 16.666], [-21.085, 22.549, 16.731], [-8.863, 13.311, 16.808], [-5.834, 12.736, 16.838], [-11.932, 13.836, 16.845], [-10.909, 18.461, 16.701], [-17.115, 19.499, 16.745], [-13.956, 19.013, 16.693], [-20.146, 19.977, 16.691], [-19.097, 24.661, 16.804], [-7.322, 13.086, 19.138], [-20.662, 24.886, 19.138], [-10.4, 13.599, 19.138], [-9.374, 18.216, 19.138], [-15.531, 19.243, 19.138], [-12.453, 18.73, 19.138], [-18.61, 19.756, 19.138], [-17.584, 24.374, 19.138], [-8.348, 15.651, 19.138], [-5.27, 15.138, 19.138], [-11.427, 16.164, 19.138], [-14.505, 16.677, 19.138], [-16.558, 21.808, 19.138], [-13.479, 21.295, 19.138], [-19.636, 22.321, 19.138], [-22.715, 22.834, 19.138], [-6.809, 15.394, 21.463], [-7.835, 10.777, 21.463], [-9.887, 15.908, 21.463], [-12.966, 16.421, 21.463], [-15.018, 21.552, 21.463], [-16.044, 16.934, 21.463], [-18.097, 22.065, 21.463], [-21.175, 22.578, 21.463], [-8.861, 13.342, 21.463], [-5.783, 12.829, 21.463], [-11.94, 13.855, 21.463], [-10.914, 18.473, 21.463], [-17.071, 19.499, 21.463], [-13.992, 18.986, 21.463], [-20.149, 20.012, 21.463], [-19.123, 24.63, 21.463]]}, "structure_relaxed_by_DFT": {"cell_angstrom": [[4.105, 4.105, 0.0], [-16.419, 12.314, 0.0], [0.0, 0.0, 26.963]], "elements": ["Ti", "Ti", "Ti", "Ti", "Ti", "Ti", "Ti", "Al", "Al", "Al", "Al", "Al", "Al", "Al", "Ti", "Ti", "Ti", "Ti", "Ti", "Ti", "Ti", "Ti", "Ti", "Ti", "Ti", "Ti", "Ti", "Ti", "N", "N", "N", "N", "N", "N", "N", "Ti", "Ti", "Ti", "Ti", "Ti", "Ti", "Ti", "Al", "Al", "Al", "Al", "Al", "Al", "Al", "Ti", "Ti", "Ti", "Ti", "Ti", "Ti", "Ti", "Ti", "Ti", "Ti", "Ti", "Ti", "Ti", "Ti", "N", "N", "N", "N", "N", "N", "N", "Mg", "Mg", "Mg", "Mg", "Mg", "Mg", "Mg", "Mg", "Ag", "Ag", "Ag", "Ag", "Ag", "Ag", "Ag", "Ag", "Mg", "Mg", "Mg", "Mg", "Mg", "Mg", "Mg", "Mg", "Ag", "Ag", "Ag", "Ag", "Ag", "Ag", "Ag", "Ag", "Mg", "Mg", "Mg", "Mg", "Mg", "Mg", "Mg", "Mg", "Ag", "Ag", "Ag", "Ag", "Ag", "Ag", "Ag", "Ag", "Mg", "Mg", "Mg", "Mg", "Mg", "Mg", "Mg", "Mg", "Ag", "Ag", "Ag", "Ag", "Ag", "Ag", "Ag", "Ag"], "positions_angstrom": [[-10.304, 10.295, 11.829], [-6.04, 6.086, 11.803], [-6.18, 10.252, 11.874], [-2.026, 2.15, 11.777], [-2.035, 6.073, 11.795], [-10.248, 14.453, 11.811], [1.94, 1.985, 11.787], [-12.314, 12.384, 11.717], [-8.17, 8.15, 11.737], [-8.254, 12.314, 11.783], [-4.109, 4.063, 11.743], [-4.049, 8.179, 11.792], [-12.404, 16.396, 11.806], [0.028, 4.131, 11.79], [-10.261, 12.319, 9.766], [-6.118, 8.203, 9.778], [-10.276, 8.193, 9.791], [-2.028, 4.107, 9.739], [-2.062, 8.201, 9.748], [-14.384, 12.316, 9.754], [2.036, 4.105, 9.743], [-12.318, 10.275, 9.75], [-8.2, 6.161, 9.761], [-8.209, 10.241, 9.793], [0.006, 6.166, 9.745], [-4.096, 6.125, 9.737], [-12.33, 14.381, 9.759], [-0.007, 2.042, 9.749], [-10.263, 10.254, 9.766], [-6.146, 6.149, 9.754], [-6.151, 10.25, 9.792], [-2.053, 2.053, 9.743], [-2.045, 6.153, 9.752], [-10.274, 14.371, 9.76], [2.04, 2.056, 9.747], [-10.262, 10.262, 7.698], [-6.157, 6.157, 7.698], [-6.157, 10.262, 7.698], [-2.052, 2.052, 7.698], [-2.052, 6.157, 7.698], [-10.262, 14.366, 7.698], [2.052, 2.052, 7.698], [-12.314, 12.314, 7.698], [-8.209, 8.209, 7.698], [-8.209, 12.314, 7.698], [-4.105, 4.105, 7.698], [-4.105, 8.209, 7.698], [0.0, 0.0, 7.698], [0.0, 4.105, 7.698], [-10.262, 12.314, 5.819], [-6.157, 8.21, 5.819], [-10.262, 8.21, 5.819], [-2.052, 4.105, 5.819], [-2.052, 8.21, 5.819], [-14.366, 12.314, 5.819], [2.052, 4.105, 5.819], [-12.314, 10.262, 5.82], [-8.209, 6.157, 5.82], [-8.209, 10.262, 5.82], [0.0, 6.157, 5.82], [-4.104, 6.157, 5.82], [-12.314, 14.366, 5.82], [0.0, 2.052, 5.82], [-10.261, 10.262, 5.5], [-6.156, 6.158, 5.5], [-6.156, 10.262, 5.5], [-2.052, 2.053, 5.5], [-2.052, 6.158, 5.5], [-10.261, 14.367, 5.5], [2.053, 2.053, 5.5], [-7.297, 13.121, 14.429], [-20.784, 24.968, 14.518], [-10.375, 13.534, 14.594], [-9.137, 18.296, 14.435], [-15.627, 19.222, 14.395], [-12.424, 18.638, 14.236], [-18.591, 20.148, 14.269], [-17.848, 24.292, 14.312], [-8.301, 15.591, 14.152], [-5.164, 15.225, 14.264], [-11.114, 16.214, 14.115], [-14.526, 16.6, 13.876], [-16.31, 22.013, 13.994], [-13.51, 21.23, 14.213], [-20.235, 22.424, 13.78], [-22.859, 22.844, 14.639], [-6.835, 15.348, 16.68], [-7.941, 10.724, 16.836], [-9.872, 15.882, 16.677], [-12.941, 16.432, 16.612], [-15.025, 21.559, 16.626], [-15.997, 16.945, 16.637], [-18.079, 22.087, 16.604], [-21.094, 22.546, 16.695], [-8.852, 13.288, 16.82], [-5.858, 12.711, 16.839], [-11.959, 13.828, 16.847], [-10.907, 18.462, 16.67], [-17.106, 19.507, 16.739], [-13.94, 19.03, 16.687], [-20.152, 19.991, 16.698], [-19.098, 24.661, 16.801], [-7.325, 13.088, 19.104], [-20.665, 24.889, 19.104], [-10.404, 13.601, 19.104], [-9.377, 18.219, 19.104], [-15.534, 19.245, 19.104], [-12.456, 18.732, 19.104], [-18.613, 19.758, 19.104], [-17.587, 24.376, 19.104], [-8.351, 15.654, 19.104], [-5.273, 15.14, 19.104], [-11.43, 16.167, 19.104], [-14.508, 16.68, 19.104], [-16.56, 21.811, 19.104], [-13.482, 21.298, 19.104], [-19.639, 22.324, 19.104], [-22.718, 22.837, 19.104], [-6.812, 15.397, 21.429], [-7.838, 10.779, 21.429], [-9.89, 15.91, 21.429], [-12.969, 16.423, 21.429], [-15.021, 21.554, 21.429], [-16.047, 16.936, 21.429], [-18.1, 22.067, 21.429], [-21.178, 22.58, 21.429], [-8.864, 13.345, 21.429], [-5.786, 12.832, 21.429], [-11.943, 13.858, 21.429], [-10.917, 18.476, 21.429], [-17.074, 19.502, 21.429], [-13.995, 18.988, 21.429], [-20.152, 20.015, 21.429], [-19.126, 24.632, 21.429]]}, "work_of_adhesion_is_capped": "The calculated work to part is larger than the metal's own work of cohesion, so the work of adhesion is the latter. The work to part is the interface's, and a margin of under about 0.1 J/m² doesn't settle which would break first.", "run_times": ["search of a film's placings with PET-MAD (134 atoms): 109 s on 16 vCPUs (AMD EPYC).", "r²SCAN+rVV10 relaxation of a slab, 5 runs (64 to 134 atoms): 45 to 658 s each on 16 vCPUs (AMD EPYC, Intel Xeon)."]}